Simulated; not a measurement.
{"formula": "BaPdIO6", "space_group": "C2", "property": "magnetic ground state among collinear orders", "method": {"name": "r²SCAN", "program": "dft", "known_error": "On insulators without a U in our tests, it told rightly whether a magnet has a net moment or is an antiferromagnet in 124 of 135, missed measured ordered moments by 0.4 μB on average, and gave an order to 9 of 22 that really have none. Its competing phases and elements may have used any of our builds. Put on one zero, their energies agreed within 0.13 meV per atom in nine of ten, but about one magnetic run in fifty ended in another state."}, "notes": ["The moments are spins alone, and a site's is that within a sphere whose radius is about 0.4 of its atom's shortest bond.", "A label such as O2 counts that element's sites, in the structure's order.", "The values with spin–orbit coupling rest on a further run, with no atom moved and the spins started along c. All the others leave it out."], "caution": "Some of these results are doubtful; see the notes after them.", "values": {"magnetic_order": "antiferromagnetic", "kind_of_order_is_decided_in_this_method": true, "net_moment_μB_per_formula_unit": 0.0, "site_moments_μB": {"Pd": [0.55, -0.55], "O2": [0.13, -0.13]}, "with_spin_orbit": {"sizes_of_spin_moments_μB": {"Pd": 0.54}}, "without_it_on_the_same_k_points": {"sizes_of_spin_moments_μB": {"Pd": 0.55}}, "list_of_orders": [{"order": "the ground state's order (spins opposed in half of the Pd–Pd pairs at 5.29 Å and all at 5.73 Å)", "energy_meV_per_magnetic_atom": -4.8}, {"order": "spins opposed in half of the Pd–Pd pairs at 5.29 Å and none at 5.73 Å", "energy_meV_per_magnetic_atom": -4.8}, {"order": "spins opposed in none of the Pd–Pd pairs at 5.29 Å and all at 5.73 Å", "energy_meV_per_magnetic_atom": 0.0}, {"order": "parallel spins", "energy_meV_per_magnetic_atom": 0}, {"order": "spins opposed in all of the Pd–Pd pairs at 5.29 Å and all at 5.73 Å", "energy_meV_per_magnetic_atom": 0.8}]}, "structure": {"cell": {"a": 5.409, "b": 9.101, "c": 5.732, "beta": 91.08}, "sites": [["Ba", "2a", 0, 0, 0], ["Pd", "2b", 0, 0.6725, 0.5], ["I", "2b", 0, 0.3394, 0.5], ["O", "4c", 0.1222, 0.4999, 0.6874], ["O", "4c", 0.1534, 0.2084, 0.7046], ["O", "4c", 0.2042, 0.8294, 0.677]], "relaxed_in": "r²SCAN", "starting_structure": "a calculated one from the Alexandria database"}, "ground_state": {"method": "r²SCAN", "program": "dft", "energy_above_hull_meV_per_atom": 20}, "notes_on_the_results": {"notes": ["By their coarse meshes of k-points, the list's energies can be several meV off.", "Spins are opposed in half of the Pd–Pd pairs at 5.29 Å and in all at 5.41 Å. The spins form alternating (1 1 −1) layers, 3.6 Å apart.", "This is the lowest state found from seven collinear starts. The list's distances and energies, per Pd, are from rougher runs with fewer k-points, on the structure relaxed from parallel spins. With the two compared states relaxed and with the full k-points, this state lies 4.9 meV per Pd below parallel spins. The list leaves out further states, from +0.8 up.", "Without a U, the gap in r²SCAN of a compound with moments on an open d shell can be several times too narrow."]}}